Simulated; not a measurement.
{"formula": "Mg3(PO4)2·8H2O", "space_group": "C2/c", "property": "effective masses", "method": {"name": "r²SCAN+rVV10 without spin–orbit coupling or phonons, as the bare bands' conductivity masses, averaged over each edge's carriers at 300 K", "program": "The DFT code and BoltzTraP2 26.3.1", "known_error": "We have no test on bands as narrow as its holes', whose masses depend strongly on the functional, and whose real carriers often hop as small polarons, while in our tests the electrons' masses of 12 semiconductors were 8% off HSE06's."}, "notes": ["A carrier's mass is the harmonic mean over directions.", "The distance to the next band is the least at one k-point, among the states within 0.1 eV of the edge.", "A density-of-states mass gives the effective density of states at 300 K, and can lie under the conductivity mass where a band isn't parabolic.", "Values are capped at 50 mₑ. A heavier mass is only rough, and the interpolation's noise can make it far too light.", "The remaining notes are on the crystal's structure and ground state.", "The gap in r²SCAN+rVV10 is typically 20 to 30% too narrow, by our tests."], "structure": {"cell": {"a": 4.634, "b": 27.242, "c": 9.873, "beta": 102.24}, "sites": [["Mg", "4e", 0, 0.0765, 0.25], ["Mg", "4e", 0, 0.1851, 0.25], ["Mg", "4e", 0, 0.3712, 0.25], ["H", "8f", 0.0089, 0.0894, 0.623], ["H", "8f", 0.0127, 0.1693, 0.6248], ["H", "8f", 0.1332, 0.4621, 0.8768], ["H", "8f", 0.1434, 0.2734, 0.8784], ["H", "8f", 0.1911, 0.0105, 0.649], ["H", "8f", 0.2318, 0.308, 0.4374], ["H", "8f", 0.2423, 0.2676, 0.2116], ["H", "8f", 0.2384, 0.4247, 0.4529], ["P", "8f", 0.0725, 0.3682, 0.9356], ["O", "8f", 0.1141, 0.3212, 0.5944], ["O", "8f", 0.1172, 0.4153, 0.5951], ["O", "8f", 0.1806, 0.2398, 0.1498], ["O", "8f", 0.1837, 0.0253, 0.1452], ["O", "8f", 0.1801, 0.1313, 0.1461], ["O", "8f", 0.2104, 0.0754, 0.6409], ["O", "8f", 0.2107, 0.1847, 0.6515], ["O", "8f", 0.2185, 0.3691, 0.0932]], "relaxed_in": "r²SCAN+rVV10", "starting_structure": "a calculated one from the Materials Project"}, "values": {"electron_mass_mₑ": 0.55, "electron_masses_by_direction_mₑ": {"normal to the bc plane": 0.54, "along c": 0.55, "along b": 0.56}, "electron_mass_within_layers_mₑ": 0.55, "electron_density_of_states_mass_mₑ": 0.54, "effective_density_of_conduction_states_at_300_K_per_cm3": 1e+19, "conduction_bottom_at": "Γ", "distance_to_the_next_conduction_band_eV": 0.81, "hole_mass_mₑ": 27, "hole_masses_by_direction_mₑ": {"at 5° from a": 13, "at 5° from the normal to the ab plane": 31, "along b": "over 50"}, "hole_mass_within_layers_mₑ": 18, "hole_density_of_states_mass_mₑ": 16, "effective_density_of_valence_states_at_300_K_per_cm3": 1.6e+21, "valence_top_at": "Γ", "distance_to_the_next_valence_band_eV": 0.0}, "ground_state": {"method": "r²SCAN+rVV10", "program": "dft", "energy_above_hull_meV_per_atom": 0, "magnetic_order": "none"}, "notes_on_the_results": {"notes": ["Holes, whose edge lies at Γ: 12.8 mₑ at 5° from a, 30.6 at 5° from the normal to the ab plane and 600 along b, with a harmonic mean of 26.6. Within the layers the mass runs from 12.8 mₑ at 5° from a to 30.6 at 5° from the normal to the ab plane, with a harmonic mean of 18.0. Their density-of-states mass, with all bands and valleys, is 16.0 mₑ. At the edge's own wavevector, the next band lies 0.04 eV lower. Among the states within 0.1 eV of the edge, that vertical distance falls to zero."]}, "run_times": {"this_property": ["r²SCAN+rVV10 single point with band energies, 6 runs (74 atoms, 24 k-points): from 10 s (bands at 1 k-point) to 2.1 min (bands at 320 k-points) on 16 vCPUs (AMD EPYC), summing to 5.9 min.", "BoltzTraP2, band interpolation and Boltzmann transport (74 atoms, 11 bands, 342 irreducible k-points): 6 s on 4 vCPUs (AMD EPYC).", "Together these used 95 vCPU-minutes."]}}